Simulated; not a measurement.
{"formula": "CaNb2O6", "space_group": "Pbcn", "property": "relaxed structure and ground state", "method": {"name": "r²SCAN+D3", "program": "dft", "in_general": "The crystal is relaxed with density functional theory in a plane-wave PAW code, using r²SCAN+D3, with spin. That is r²SCAN, a meta-GGA functional, with the D3(BJ) correction for dispersion forces. DFT starts from a learned potential's guess (PET-MAD or PET-OMat) where that lies near the starting structure, and from the starting structure too where the guess goes far. A few collinear magnetic orders are tried wherever a moment survives, and the relaxation keeps the starting symmetry unless such an order lowers it. All this is at 0 K, for perfectly ordered crystals, without zero-point energy, spin–orbit coupling or a Hubbard U. D3 adds an attraction between pairs of atoms, whose strength goes by their elements and their numbers of neighbours. It is used with Becke–Johnson damping and without its three-body term. D4 has one, but its pair terms differ too, since they depend on charges and have other fitted numbers. In the binding between layers, chains or molecules, that difference outweighed the triples in about half of 38 crystals that we compared. For some elements the pairs' strength can change abruptly with the number of neighbours, which put steps of up to 75 meV per atom in the energies of their measured crystals as we scaled the cells. Such steps turned up with Cr, Mn, Fe, Co, Ni, Ge, Mo, Tc, Ru, Pd, In, Sn, W, Re, Tl and Pb, though seldom with some of them."}, "structure": {"cell": {"a": 14.964, "b": 5.734, "c": 5.205}, "sites": [["Ca", "4c", 0, 0.2253, 0.25], ["Nb", "8d", 0.1648, 0.3126, 0.6977], ["O", "8d", 0.0886, 0.0944, 0.5922], ["O", "8d", 0.0985, 0.4322, 0.986], ["O", "8d", 0.2426, 0.3614, 0.3733]], "relaxed_in": "r²SCAN+D3", "starting_structure": "a measured one from the Crystallography Open Database", "before_relaxation": {"space_group": "Pbcn", "cell": {"a": 14.926, "b": 5.752, "c": 5.204}, "sites": [["Ca", "4c", 0, 0.2244, 0.25], ["Nb", "8d", 0.1653, 0.3166, 0.7013], ["O", "8d", 0.0893, 0.0997, 0.596], ["O", "8d", 0.1003, 0.428, 0.9944], ["O", "8d", 0.2424, 0.3649, 0.3734]]}}, "values": {"volume_Å3_per_atom": 12.4, "density_g_per_cm3": 4.79, "formation_energy_eV_per_atom": -3.144, "band_gap_eV": 4.2, "least_direct_gap_eV": 4.27, "magnetic_order": "none"}, "measured": ["Measured at an unlisted temperature: a = 14.926 Å, b = 5.752 Å and c = 5.204 Å (Cummings and Simonsen, American Mineralogist 55, 90, 1970; COD 9000191). The relaxed volume is the same. In the measured cell, the relaxed fractional coordinates put every atom within 0.06 Å of its measured place."], "notes_on_the_results": {"notes": ["Relaxed CaNb₂O₆: space group Pbcn, 36 atoms in the primitive cell, 12.40 Å³ per atom, 4.79 g/cm³", "Neighbours: Ca has 8 O (4 at 2.34, 2 at 2.41 and 2 at 2.75 Å). Nb has 6 O (5 at 1.78 to 2.08 and 1 at 2.38 Å) [NbO₆ octahedron, uneven bonds, angles 71 to 104°]. O1 has 1 Nb at 1.78 Å and 2 Ca at 2.34 and 2.41 Å. O2 has 2 Nb at 1.93 and 2.08 Å (115° apart) and 2 Ca at 2.34 and 2.75 Å. O3 has 3 Nb (1 at 1.94, 1 at 2.07 and 1 at 2.38 Å, the nearest two 136° apart). The shortest Nb–Nb distance is 3.38 Å, Ca–Nb 3.43 Å and Ca–Ca 3.67 Å.", "Formation energy: −3.144 eV per atom, from fcc Ca (space group Fm-3m), bcc Nb (space group Im-3m) and O₂ molecules.", "Magnetism: no moments survive from a start with parallel spins.", "Band gap (r²SCAN+D3): 4.20 eV, indirect, from a point near k = (0, 0, 0.31) to Γ. The least direct gap is 4.27 eV, at Γ. Here k is in the reciprocal axes of the conventional cell."]}, "run_times": {"this_calculation": ["r²SCAN+D3 single point, 2 runs (36 atoms): 8 s (100 k-points) and 23 s (24 k-points, spin-polarised) on 16 vCPUs (AMD EPYC).", "r²SCAN+D3 relaxation (36 atoms, 24 k-points, 8 steps): 92 s on 16 vCPUs (Intel Xeon).", "r²SCAN+D3 single point with band energies, 2 runs (36 atoms, 24 k-points): 7 s (bands at 11 k-points) and 35 s (bands at 48 k-points) on 16 vCPUs (AMD EPYC).", "s-dftd3, D3 dispersion energies at several volumes (36 atoms): 1 s on 4 vCPUs (AMD EPYC).", "Together these used 44 vCPU-minutes."]}}